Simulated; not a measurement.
{"material": "amorphous SiO₂/largely crystalline HfO₂ with an oxide layer of 75% Nb and 25% Sr", "family": "dipole layers between amorphous silica and largely crystalline hafnia", "design": {"dopant": "Sr", "codopant": "Nb", "share": 75}, "added_cations_1e14_per_cm2": {"Nb": 5.44, "Sr": 1.81}, "method": "Learned potentials made this structure. NEP89 quenched the two films, and PET-MAD relaxed them, and then, with every mass set to 25 u, melted the middle of the stack at 5000 K, held it at 3200 K for 4.5 ps, cooled it to 1400 K in 9 ps and then to 100 K, and relaxed it. r²SCAN at 500 eV (PAW, Γ point, dipole correction) then relaxed it for up to 12 steps, towards 0.12 eV/Å. Atoms tagged 0 stayed where the potentials put them, and those tagged 2 moved as one body. The undoped stacks' and crystalline oxides' values were calculated beforehand in the DFT code, with the same PAW files. A threshold shift is the vacuum step of a blank, which is the same stack with a layer of HfO₂, less this stack's.", "check_against_measurements": "This method missed its check: for six elements, differences between mean shifts were 0.32 V off, where 0.25 was allowed and predicting no change gives 0.44. That supports a large change's direction, and not its size. The other quantities are unchecked. No measured shift was compared for Nb. Measured with Sr alone, in other stacks: the most negative of five caps of unknown dose (Kirsch et al., Applied Physics Letters, 2008), whose shifts were 0.25 to 0.6 V in size (Sivasubramani et al., VLSI Symposium 2007).", "limits": "There is no silicon channel, gate metal or fixed charge, and the layer was put at the interface by hand. The potentials have no explicit long-range electrostatics. PET-MAD's energies favour large dipoles more than r²SCAN's do, so it probably exaggerates differences between layers. The slab's free faces can set its gap. The melt's height is fixed by an assumed volume for each oxide, which the added thickness mostly repeats.", "note": "This is one small glass. Its step scatters from glass to glass by 0.6 to 1.2 V, depending on the layer, so only the mean of many is a prediction. A state's shares are as the DFT code divides it among the atoms, and another division would give other shares.", "zero_of_the_shifts": "The blank only adds HfO₂ to HfO₂, which should shift nothing, yet its vacuum step lies 0.26 ± 0.05 V from that of the stack with no layer, for an unknown cause. So the zero of these shifts is unsure by about that much, and those from the blank were mostly more negative than the measured ones.", "threshold_shift_of_all_cells_V": {"mean": -0.516, "standard_error": 0.071, "cells": 128, "mean_from_the_stack_with_no_layer": -0.252}, "r2SCAN": {"vacuum_step_hafnia_less_silica_eV": -0.714, "slab_gap_eV": 3.247, "highest_filled_state_shares": {"Si": 0.0, "O": 0.95, "Hf": 0.03, "Nb": 0.01, "Sr": 0.0}, "lowest_empty_state_shares": {"Si": 0.0, "O": 0.3, "Hf": 0.02, "Nb": 0.67, "Sr": 0.01}, "threshold_shift_V": -0.69, "largest_force_left_eV_per_angstrom": 1.244, "dopants": {"Nb": {"effective_coordination_number": 4.09, "oxygen_bond_angstrom": 1.877, "share_of_its_oxygens_on_Si": 0.04, "share_of_its_oxygens_on_Hf": 0.72}, "Sr": {"effective_coordination_number": 5.4, "oxygen_bond_angstrom": 2.498, "share_of_its_oxygens_on_Si": 0.09, "share_of_its_oxygens_on_Hf": 0.55}}, "Si_O_Si_bridges": 48, "oxygens_on_one_Si": 1, "O_O_bonds": 0}, "structure_from_the_learned_potentials": {"cell_angstrom": [10.5, 10.5, 30.0], "elements": "Si O Si O O Si Si O Si O O O O Si O Si O O O O Si O Si O O Si Si Si O O O O Si O O Si O O O Si O O O Si O Si O O O O O O O Si Si O O O O O O O Si Si Si O Si O O Si O O O Hf O O O Hf Hf O Hf O O O O O O O O O O Hf O O O Hf O O O Hf O O O O O Hf O O O Hf O Hf O Hf Hf O Hf O O O O O Hf Hf O Hf Hf O O O Hf O Hf Hf O O Hf O O O Hf O Hf Hf O O O O O Nb O Nb Sr Nb O O Sr O O O O O O O Nb Nb O O Nb", "tags": "0000110001101111111110100001111010101101010011010100110011100000000011001221112122121221222111111121221122212212212212111222111122122112212221111111111111111111111111111", "positions_angstrom": [[4.75, 7.036, 8.846], [2.42, 5.132, 6.1], [0.911, 1.338, 6.365], [9.968, 1.146, 5.596], [8.328, 0.654, 12.218], [7.336, 5.633, 9.506], [4.015, 5.354, 6.478], [6.361, 6.863, 9.056], [9.177, 10.267, 6.029], [10.257, 8.092, 10.101], [5.692, 0.476, 12.041], [8.077, 5.046, 8.199], [9.834, 4.56, 12.603], [4.269, 0.653, 11.234], [6.357, 4.63, 10.361], [0.136, 8.191, 11.69], [3.131, 4.398, 10.438], [9.63, 7.182, 12.504], [4.53, 0.843, 9.649], [2.156, 8.8, 9.495], [1.754, 4.671, 9.597], [4.184, 5.686, 8.087], [2.942, 8.424, 10.868], [8.884, 2.545, 8.311], [4.571, 6.675, 5.69], [6.017, 2.934, 6.453], [1.333, 4.062, 6.694], [7.016, 1.327, 11.594], [9.118, 9.535, 18.384], [7.349, 5.379, 12.734], [3.42, 9.834, 11.504], [9.097, 10.41, 7.669], [0.492, 3.561, 12.069], [2.568, 8.235, 5.709], [3.575, 2.016, 11.814], [8.727, 3.839, 7.338], [10.495, 9.741, 12.19], [7.04, 1.262, 9.967], [7.56, 3.459, 6.248], [8.856, 5.783, 12.126], [10.188, 4.301, 6.701], [6.918, 2.831, 12.165], [1.618, 2.688, 5.859], [0.97, 7.788, 9.062], [1.414, 6.228, 9.299], [9.867, 0.659, 11.701], [4.386, 8.223, 7.786], [0.136, 1.982, 12.272], [6.209, 0.022, 7.705], [9.853, 0.746, 10.095], [0.701, 8.116, 7.527], [10.209, 9.089, 5.509], [0.608, 3.94, 10.494], [3.396, 3.655, 11.844], [6.171, 10.5, 6.075], [0.667, 1.459, 7.965], [8.557, 5.939, 10.536], [4.768, 4.284, 12.487], [4.102, 7.398, 10.319], [5.818, 1.536, 5.614], [7.659, 10.104, 5.499], [1.819, 3.884, 8.216], [4.148, 8.184, 6.163], [5.887, 1.155, 8.815], [1.2, 8.951, 6.223], [4.926, 4.071, 6.061], [9.696, 1.158, 8.555], [5.078, 9.391, 5.574], [4.842, 8.114, 13.249], [6.331, 4.325, 11.957], [1.77, 10.483, 6.235], [5.759, 2.565, 8.024], [3.779, 2.912, 19.292], [4.199, 2.572, 24.076], [0.199, 9.576, 22.488], [6.231, 4.366, 20.697], [7.655, 4.458, 17.227], [5.272, 9.577, 20.344], [6.865, 7.822, 22.974], [4.093, 7.913, 20.449], [4.202, 6.071, 24.075], [3.056, 0.823, 24.498], [6.673, 0.665, 20.856], [5.498, 7.821, 24.446], [8.658, 5.981, 19.843], [0.201, 6.074, 22.488], [5.449, 9.575, 22.49], [6.438, 6.253, 18.767], [0.246, 4.322, 24.443], [7.975, 2.572, 22.685], [7.977, 6.073, 22.683], [2.739, 0.825, 19.025], [6.646, 7.857, 20.869], [9.381, 0.943, 20.18], [7.288, 0.06, 16.644], [5.286, 6.231, 20.425], [4.953, 4.169, 16.949], [1.404, 0.921, 20.858], [8.305, 4.323, 24.496], [0.116, 6.099, 20.364], [5.446, 2.574, 22.489], [3.057, 7.824, 24.497], [5.238, 8.508, 16.117], [1.47, 7.649, 20.771], [0.196, 2.572, 22.485], [9.451, 2.572, 24.073], [3.055, 4.323, 24.501], [5.064, 0.398, 14.99], [5.497, 4.322, 24.445], [9.453, 9.572, 24.076], [4.104, 0.738, 20.548], [9.45, 6.072, 24.073], [0.249, 0.824, 24.445], [1.263, 5.951, 16.621], [1.614, 4.323, 22.972], [2.727, 9.574, 22.686], [5.096, 10.445, 17.089], [5.449, 6.072, 22.488], [6.593, 9.38, 18.809], [9.708, 3.9, 19.143], [1.14, 4.355, 20.878], [8.307, 0.825, 24.5], [4.201, 9.573, 24.075], [6.864, 0.823, 22.975], [2.502, 9.792, 14.46], [10.498, 9.75, 20.287], [7.948, 7.847, 19.18], [5.797, 1.277, 18.425], [2.724, 2.574, 22.687], [2.728, 6.072, 22.686], [5.514, 2.323, 20.278], [5.497, 0.824, 24.447], [1.614, 0.822, 22.971], [2.616, 7.772, 18.962], [0.665, 2.024, 15.586], [7.976, 9.573, 22.692], [1.616, 7.823, 22.972], [1.14, 2.128, 18.578], [8.307, 7.82, 24.5], [0.248, 7.824, 24.444], [6.863, 4.323, 22.972], [3.21, 6.305, 17.324], [7.85, 0.777, 18.684], [0.19, 2.574, 20.34], [3.608, 5.595, 19.603], [3.977, 9.501, 18.568], [7.533, 8.742, 14.601], [1.778, 8.286, 16.95], [10.101, 9.557, 15.424], [8.453, 9.172, 16.239], [2.061, 4.031, 16.922], [5.631, 9.16, 14.405], [6.185, 6.143, 16.303], [3.566, 4.382, 18.022], [1.145, 6.894, 14.811], [1.539, 9.625, 19.057], [2.896, 1.662, 14.853], [3.389, 1.029, 17.111], [8.183, 7.52, 17.057], [0.877, 6.472, 18.551], [9.458, 8.076, 20.516], [1.744, 7.807, 11.836], [10.231, 4.672, 16.391], [9.058, 1.842, 17.431], [1.32, 8.717, 15.254], [7.786, 4.453, 18.968], [7.446, 2.661, 19.508], [2.007, 3.786, 12.735], [0.046, 2.886, 17.008]]}, "structure_after_r2SCAN": {"cell_angstrom": [10.5, 10.5, 30.0], "elements": "Si O Si O O Si Si O Si O O O O Si O Si O O O O Si O Si O O Si Si Si O O O O Si O O Si O O O Si O O O Si O Si O O O O O O O Si Si O O O O O O O Si Si Si O Si O O Si O O O Hf O O O Hf Hf O Hf O O O O O O O O O O Hf O O O Hf O O O Hf O O O O O Hf O O O Hf O Hf O Hf Hf O Hf O O O O O Hf Hf O Hf Hf O O O Hf O Hf Hf O O Hf O O O Hf O Hf Hf O O O O O Nb O Nb Sr Nb O O Sr O O O O O O O Nb Nb O O Nb", "tags": "0000110001101111111110100001111010101101010011010100110011100000000011001221112122121221222111111121221122212212212212111222111122122112212221111111111111111111111111111", "positions_angstrom": [[4.75, 7.036, 8.846], [2.42, 5.132, 6.1], [0.911, 1.338, 6.365], [9.968, 1.146, 5.596], [8.241, 0.726, 12.239], [7.297, 5.606, 9.492], [4.015, 5.354, 6.478], [6.361, 6.863, 9.056], [9.177, 10.267, 6.029], [10.187, 8.124, 10.015], [5.537, 0.43, 11.985], [8.077, 5.046, 8.199], [9.755, 4.554, 12.574], [4.128, 0.73, 11.141], [6.303, 4.602, 10.335], [0.028, 8.186, 11.6], [3.041, 4.507, 10.458], [9.48, 7.215, 12.417], [4.488, 0.873, 9.579], [2.189, 8.679, 9.589], [1.676, 4.677, 9.584], [4.184, 5.686, 8.087], [2.975, 8.376, 11.062], [8.884, 2.545, 8.311], [4.571, 6.675, 5.69], [6.017, 2.934, 6.453], [1.333, 4.062, 6.694], [6.884, 1.309, 11.622], [8.25, 9.506, 17.938], [7.264, 5.379, 12.698], [3.14, 10.027, 11.408], [9.097, 10.41, 7.669], [0.404, 3.56, 12.031], [2.568, 8.235, 5.709], [3.533, 2.134, 11.722], [8.727, 3.839, 7.338], [10.337, 9.717, 12.163], [6.997, 1.256, 9.998], [7.56, 3.459, 6.248], [8.769, 5.778, 12.104], [10.188, 4.301, 6.701], [6.703, 2.808, 12.189], [1.618, 2.688, 5.859], [0.97, 7.788, 9.062], [1.275, 6.192, 9.263], [9.77, 0.666, 11.704], [4.386, 8.223, 7.786], [0.11, 1.965, 12.283], [6.209, 0.022, 7.705], [9.798, 0.774, 10.103], [0.701, 8.116, 7.527], [10.209, 9.089, 5.509], [0.542, 3.892, 10.457], [3.322, 3.745, 11.84], [6.171, 10.5, 6.075], [0.667, 1.459, 7.965], [8.523, 5.884, 10.511], [4.673, 4.406, 12.489], [4.124, 7.392, 10.319], [5.818, 1.536, 5.614], [7.659, 10.104, 5.499], [1.819, 3.884, 8.216], [4.148, 8.184, 6.163], [5.887, 1.155, 8.815], [1.2, 8.951, 6.223], [4.926, 4.071, 6.061], [9.696, 1.158, 8.555], [5.078, 9.391, 5.574], [3.958, 8.202, 12.655], [6.234, 4.338, 11.937], [1.77, 10.483, 6.235], [5.759, 2.565, 8.024], [2.818, 2.797, 19.121], [3.35, 2.56, 23.735], [-0.65, 9.563, 22.146], [5.428, 4.338, 20.414], [6.958, 4.606, 16.701], [4.452, 9.561, 20.01], [6.016, 7.809, 22.632], [3.29, 7.863, 20.112], [3.353, 6.058, 23.734], [2.207, 0.81, 24.157], [5.853, 0.683, 20.504], [4.649, 7.808, 24.104], [7.924, 5.972, 19.242], [-0.648, 6.062, 22.146], [4.601, 9.562, 22.148], [5.631, 6.256, 18.422], [-0.603, 4.309, 24.101], [7.126, 2.559, 22.343], [7.129, 6.06, 22.341], [1.925, 0.793, 18.738], [5.848, 7.827, 20.517], [8.526, 0.912, 19.787], [6.392, 0.104, 16.332], [4.492, 6.186, 20.109], [4.465, 4.072, 17.254], [0.539, 0.895, 20.51], [7.457, 4.31, 24.154], [-0.704, 6.098, 20.008], [4.598, 2.561, 22.148], [2.208, 7.81, 24.156], [4.328, 8.517, 15.651], [0.627, 7.66, 20.443], [-0.653, 2.558, 22.144], [8.602, 2.558, 23.731], [2.206, 4.31, 24.159], [4.268, 0.443, 14.626], [4.648, 4.309, 24.104], [8.605, 9.559, 23.735], [3.26, 0.672, 20.277], [8.601, 6.058, 23.732], [-0.6, 0.811, 24.103], [0.691, 5.847, 16.304], [0.765, 4.31, 22.63], [1.878, 9.561, 22.344], [4.226, 10.406, 16.744], [4.601, 6.059, 22.147], [5.748, 9.347, 18.454], [8.772, 3.768, 18.804], [0.262, 4.343, 20.527], [7.459, 0.812, 24.159], [3.352, 9.56, 23.733], [6.015, 0.81, 22.633], [1.82, 9.725, 14.33], [9.659, 9.745, 19.966], [7.111, 7.833, 18.784], [4.851, 1.168, 18.164], [1.876, 2.561, 22.346], [1.879, 6.059, 22.344], [4.676, 2.314, 19.952], [4.648, 0.811, 24.106], [0.765, 0.809, 22.629], [1.789, 7.792, 18.698], [-0.169, 1.976, 15.236], [7.127, 9.56, 22.35], [0.767, 7.81, 22.63], [0.325, 2.142, 18.235], [7.458, 7.807, 24.158], [-0.601, 7.811, 24.102], [6.014, 4.31, 22.63], [2.631, 6.202, 17.038], [6.97, 0.771, 18.317], [-0.674, 2.57, 19.994], [2.795, 5.468, 19.39], [3.134, 9.464, 18.248], [6.594, 8.959, 14.194], [1.037, 8.176, 16.683], [9.305, 9.392, 15.154], [7.577, 9.21, 15.881], [1.561, 3.952, 16.454], [4.702, 9.229, 13.976], [5.111, 6.155, 16.04], [2.825, 4.273, 17.86], [0.601, 6.827, 14.538], [0.686, 9.601, 18.715], [2.054, 1.668, 14.554], [2.556, 1.007, 16.796], [7.177, 7.577, 16.607], [0.248, 6.321, 18.251], [8.624, 8.058, 20.127], [1.602, 7.784, 11.854], [9.613, 4.634, 16.165], [8.214, 1.799, 17.028], [0.572, 8.653, 15.003], [6.901, 4.477, 18.431], [6.484, 2.683, 18.946], [1.912, 3.816, 12.728], [-0.767, 2.803, 16.686]]}, "run_times": ["melt and quench of 2 cells with the learned potential PET-MAD, 64 runs (169 atoms): 2,205 to 4,944 s each on 4 vCPUs (AMD EPYC, Intel Xeon).", "r²SCAN relaxation, 128 runs (169 atoms): 111 to 1,099 s each on 16 vCPUs (AMD EPYC, Intel Xeon).", "HSE06 single point, 4 runs (169 atoms): 455 to 618 s each on 16 vCPUs (AMD EPYC)."]}